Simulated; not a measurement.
{"formula": "MnGaIrO6", "space_group": "C2/c", "property": "effective masses", "method": {"name": "r²SCAN+U without spin–orbit coupling or phonons, as the bare bands' conductivity masses, averaged over each edge's carriers at 300 K", "program": "The DFT code and BoltzTraP2 26.3.1", "known_error": "We have no test on magnets, whose masses depend strongly on the functional and the U."}, "notes": ["A carrier's mass is the harmonic mean over directions.", "The distance to the next band is the least at one k-point, among the states within 0.1 eV of the edge.", "The moments are held in their order, which a real crystal may have lost at 300 K. Another order, even of nearly the same energy, can halve or double a heavy mass.", "These masses can depend strongly on the U, and with the same U two codes differed by a quarter in one of our tests. Real carriers in such a crystal may hop as small polarons, which are left out.", "The remaining notes are on the crystal's structure and ground state.", "The ground state's band edges weren't searched for again with spin–orbit coupling, so its gap with that may be too wide. The ground state's two gaps alone don't show whether spin–orbit coupling has inverted the bands.", "The magnetic orders were compared without spin–orbit coupling, which is strong on Ir, and can change which is lowest.", "r²SCAN+U can choose the wrong magnetic order, or give one to a crystal that really has none.", "With a U, an order of the d orbitals can distort a crystal far more than it really does."], "caution": "Some of these results are doubtful; see the notes after them.", "structure": {"cell": {"a": 5.106, "b": 8.469, "c": 8.593, "beta": 93.52}, "sites": [["Mn", "4a", 0, 0, 0], ["Ga", "4e", 0, 0.3276, 0.25], ["Ir", "4e", 0, 0.6636, 0.25], ["O", "8f", 0.1385, 0.497, 0.6272], ["O", "8f", 0.1604, 0.1696, 0.6306], ["O", "8f", 0.1647, 0.1673, 0.1265]], "relaxed_in": "r²SCAN+U (U = 1.7 eV on Mn)", "starting_structure": "a calculated one from the Alexandria database"}, "values": {"electron_mass_mₑ": 1.1, "electron_masses_by_direction_mₑ": {"along b": 0.7, "at 7° from [10−1]": 1.1, "at 23° from the normal to the bc plane": 1.9}, "electron_density_of_states_mass_mₑ": 1.5, "effective_density_of_conduction_states_at_300_K_per_cm3": 4.6e+19, "distance_to_the_next_conduction_band_of_its_spin_eV": 0.26, "hole_mass_mₑ": 1.6, "hole_masses_by_direction_mₑ": {"at 24° from [10−1]": 0.88, "along b": 2.3, "at 4° from [101]": 3.0}, "hole_density_of_states_mass_mₑ": 1.5, "effective_density_of_valence_states_at_300_K_per_cm3": 4.7e+19, "distance_to_the_next_valence_band_of_its_spin_eV": 0.07}, "ground_state": {"method": "r²SCAN+U", "program": "dft", "energy_above_hull_meV_per_atom": 135, "magnetic_order": "antiferromagnetic"}, "notes_on_the_results": {"notes": ["Spin–orbit coupling, which is left out, takes much of r²SCAN+U's gap, so the real masses may be far from these, and even several times lighter.", "The gap of these bands, 0.16 eV, is well under HSE06's, 1.12, but HSE06 can overstate the gaps of such compounds, so either may be the nearer.", "The real crystal may be a metal, without these band edges.", "The magnetic cell is twice as large as the crystal's primitive cell. That folds the bands, so the next band can be the same one, brought from another wavevector.", "The remaining notes are on the crystal's structure and ground state.", "The crystal's relaxation began in space group P-31c with 18 atoms in the primitive cell, and didn't keep that symmetry.", "Against the structure on which the magnetic orders were first compared, the lowest one's relaxation strains the crystal by up to 5.6% and shifts atoms by up to 0.13 Å.", "The crystal has moments on Ir, which has no U, and in our tests on such compounds so narrow a gap in r²SCAN+U was typically a seventh of HSE06's."]}, "run_times": {"this_property": ["r²SCAN+U single point with band energies, 6 runs (36 atoms, 300 k-points, spin-polarised): from 58 s (bands at 1 k-point) to 2.9 min (bands at 247 k-points) on 16 vCPUs (AMD EPYC), summing to 12 min.", "BoltzTraP2, band interpolation and Boltzmann transport (36 atoms, 20 bands, 538 irreducible k-points): 10 s on 4 vCPUs (AMD EPYC).", "Together these used 3.2 vCPU-hours."]}}